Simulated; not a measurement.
{"formula": "RhSb3", "space_group": "Im-3", "property": "the elastic constants, and the bulk, shear and Young's moduli", "method": {"name": "small strains, starting from the crystal as relaxed in optB88-vdW", "program": "VASP 6.6.1", "run_in": "optB88-vdW", "as_run": ["VASP strained the relaxed crystal, in optB88-vdW."], "in_general": "The cell is strained slightly along each independent direction, its atoms are relaxed, and the elastic constants are read from the stresses, in the ground state's own method and magnetic order. The moduli are Hill's means for a dense polycrystal at 0 K. They say how a perfect crystal gives at first, and nothing of when it yields or breaks. Our DFT code, VASP or ABINIT gives the forces and stresses, and our own scripts fit the constants to them. Outside our DFT code they also relax the atoms, and they correct VASP's stress for its cutoff."}, "notes": ["VASP strained the relaxed crystal, in optB88-vdW."], "structure": {"cell": {"a": 9.389}, "sites": [["Rh", "8c", 0.25, 0.25, 0.25], ["Sb", "24g", 0, 0.1544, 0.3394]], "relaxed_in": "optB88-vdW", "starting_structure": "a measured one from the Crystallography Open Database"}, "values": {"bulk_modulus_in_GPa": 88, "shear_modulus_in_GPa": 51, "Young's_modulus_in_GPa": 129}, "notes_on_the_results": {"notes": ["Elastic constants in GPa (atoms relaxed under strains of about 2%): C₁₁ = 172, C₁₂ = 45.5, C₄₄ = 44.9.", "A polycrystal, by Hill's mean: bulk modulus 87.5 GPa, shear modulus 51.4 GPa, Young's modulus 129 GPa, Poisson's ratio 0.25."]}, "run_times": {"this_calculation": ["The learned potential PET-OMat, finite-difference Hessian to precondition DFT's relaxation, 2 runs (16 atoms): 10 s each on 4 vCPUs (AMD EPYC).", "VASP, optB88-vdW relaxation in a fixed cell for the elastic constants, 2 runs (16 atoms, 7×7×7 k-mesh, 4 steps): 41 to 48 min each on 32 vCPUs (AMD EPYC).", "Together these used 48 vCPU-hours."]}}